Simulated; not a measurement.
{"formula": "Co3Sb4O6F6", "space_group": "R3", "property": "electric field gradients and quadrupole couplings", "method": {"name": "r²SCAN+U (U = 2.3 eV on Co)", "program": "dft", "known_error": "In our tests on 74 crystals, none a known magnet or with a U, 83 quadrupole couplings lay typically 10% from the measured ones, but small ones can be far off, and in four salts with nearly degenerate d orbitals Fe's Mössbauer splittings were mostly 1.6 to 3 times too large."}, "notes": ["The gradients are for atoms at rest. Vzz is the tensor's principal value of largest size. A coupling is the size of eQVzz/h, for the isotope's tabulated quadrupole moment Q (Stone, IAEA, INDC(NDS)-0833, 2021). A site's number counts its element's sites in the structure's order.", "Spin–orbit coupling is left out, which can move the gradients at and beside Sb. In our tests it moved some heavy elements' by next to nothing, and Bi's in Bi₂Se₃ by over half.", "The gradients are those of the magnetic state, whose order, uneven filling of the orbitals or slight distortion can give a site a gradient or an asymmetry that the structure's symmetry forbids. Where it makes a site's atoms differ, the largest is given. An NQR line leaves out the hyperfine field of that order, which would split it.", "The remaining notes are on the crystal's structure and ground state.", "In our tests on oxides, the gap in r²SCAN with a U missed measured ones by 0.5 eV on average, and was about as often too wide as too narrow.", "r²SCAN+U can choose the wrong magnetic order, or give one to a crystal that really has none.", "With a U, an order of the d orbitals can distort a crystal far more than it really does."], "caution": "Some of these results are doubtful; see the notes after them.", "values": {"sites": {"Co": {"Vzz_1e21_V_per_m2": 10.0, "asymmetry": 0.66, "isotope": "59Co", "quadrupole_coupling_size_MHz": 102, "highest_NQR_line_MHz": 20.9}, "Sb1": {"Vzz_1e21_V_per_m2": -39.2, "asymmetry": 0.0, "Vzz_axis": "along c", "isotope": "121Sb", "quadrupole_coupling_size_MHz": 514, "highest_NQR_line_MHz": 154}, "Sb2": {"Vzz_1e21_V_per_m2": -37.7, "asymmetry": 0.04, "Vzz_axis": "at 58° to its shortest bond (to O)", "isotope": "121Sb", "quadrupole_coupling_size_MHz": 496, "highest_NQR_line_MHz": 149}, "O1": {"Vzz_1e21_V_per_m2": 9.4, "asymmetry": 0.74, "isotope": "17O", "quadrupole_coupling_size_MHz": 5.82, "highest_NQR_line_MHz": 1.61}, "O2": {"Vzz_1e21_V_per_m2": 9.55, "asymmetry": 0.8, "isotope": "17O", "quadrupole_coupling_size_MHz": 5.91, "highest_NQR_line_MHz": 1.61}, "F1": {"Vzz_1e21_V_per_m2": 7.43, "asymmetry": 0.05}, "F2": {"Vzz_1e21_V_per_m2": 8.01, "asymmetry": 0.05}}}, "structure": {"cell": {"a": 11.526, "c": 7.124}, "sites": [["Co", "9b", 0.0004, 0.5031, 0], ["Sb", "3a", 0, 0, 0.3226], ["Sb", "9b", 0.0954, 0.2143, 0.8966], ["O", "9b", 0.0667, 0.1656, 0.1687], ["O", "9b", 0.1666, 0.0928, 0.8365], ["F", "9b", 0.0161, 0.2551, 0.5331], ["F", "9b", 0.0935, 0.6853, 0.1307]], "relaxed_in": "r²SCAN+U (U = 2.3 eV on Co)", "starting_structure": "a measured one from the Crystallography Open Database"}, "ground_state": {"method": "r²SCAN+U", "program": "dft", "energy_above_hull_meV_per_atom": 0, "magnetic_order": "antiferromagnetic"}, "notes_on_the_results": {"notes": ["By Löwdin's projections, Sb1's p orbital along the axis of Vzz holds 0.84 electrons, and the two across it 0.48 each on average; Sb2's p orbital along the axis of Vzz holds 0.83 electrons, and the two across it 0.49 each on average. These counts move charge from anions to cations, so they compare only between sites with like neighbours, and to about 0.03 electron. In our tests such counts followed large changes of a gradient, but not always those of about 10%.", "Where the asymmetry is near 1, Vzz's sign and axis say little.", "The remaining notes are on the crystal's structure and ground state.", "The crystal's relaxation began in space group I-43m with 19 atoms in the primitive cell, and didn't keep that symmetry.", "The electrons with a U may settle in several states, and this is the lowest that a search found in this cell."]}, "run_times": {"this_property": ["r²SCAN+U single point with electric field gradients (38 atoms, 81 k-points, spin-polarised): 69 s on 16 vCPUs (AMD EPYC).", "r²SCAN+U single point (38 atoms, 81 k-points, spin-polarised): 1.9 min on 16 vCPUs (AMD EPYC).", "Together these used 49 vCPU-minutes."]}}